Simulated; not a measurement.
{"formula": "MgV4O8", "space_group": "C2", "property": "band gap", "method": {"name": "HSE06, without phonons or spin–orbit coupling", "program": "dft", "known_error": "In our tests on seven magnetic oxides of Ti or V, HSE06's gap was 0.9 to 2.2 eV wider than the measured one."}, "notes": ["Whether the gap is direct is judged in the zone of the magnetic cell, which is twice as large as the crystal's primitive cell and folds its bands.", "HSE06 can hold up moments and open a false gap in a compound that is really a metal, as many with one d electron or a mixed valence are.", "The remaining notes are on the crystal's structure and ground state.", "The crystal's structure is within 0.1 Å of space group Imm2.", "r²SCAN+U can choose the wrong magnetic order, or give one to a crystal that really has none.", "With a U, an order of the d orbitals can distort a crystal far more than it really does."], "caution": "The crystal's structure or ground state is in some doubt; see the notes after the results.", "structure": {"cell": {"a": 8.502, "b": 7.995, "c": 5.974, "beta": 134.23}, "sites": [["Mg", "2a", 0, 0, 0], ["V", "4c", 0.0001, 0.6096, 0.7513], ["V", "4c", 0.2424, 0.8826, 0.7447], ["O", "4c", 0.0023, 0.8635, 0.7278], ["O", "4c", 0.0034, 0.3893, 0.2258], ["O", "4c", 0.2076, 0.6189, 0.2069], ["O", "4c", 0.222, 0.631, 0.7202]], "relaxed_in": "r²SCAN+U (U = 1 eV on V)", "starting_structure": "a calculated one from the Materials Project"}, "values": {"band_gap_eV": 1.95, "gap_type": "indirect", "least_direct_gap_eV": 2.08, "sizes_of_the_largest_moments_within_atomic_spheres_μB": {"V": 1.44}}, "ground_state": {"method": "r²SCAN+U", "program": "dft", "energy_above_hull_meV_per_atom": 83, "band_gap_eV": 0.74, "magnetic_order": "antiferromagnetic"}, "notes_on_the_results": {"notes": ["The remaining notes are on the crystal's structure and ground state.", "The crystal's relaxation began in space group Imm2 with 13 atoms in the primitive cell, and didn't keep that symmetry.", "Another structure of this formula, one from the Materials Project in space group C2/m, lies 16 meV per atom below the crystal."]}, "run_times": {"this_property": ["HSE06 single point with band energies (26 atoms, 30 k-points, bands at 7 k-points, spin-polarised): 1.9 min on 16 vCPUs (AMD EPYC)."]}}